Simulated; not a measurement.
{"film": "silicon-rich hydrogenated amorphous silicon nitride (SiN:H) with 13% H", "guest": "V", "method": "Plane-wave PAW DFT in our DFT code, at Γ, in fixed periodic cells with one added atom of the guest. Many starts were proposed by a learned potential, and r²SCAN found every structure here, with a cutoff of 330 eV, coarse grids and a held total spin. Energies are single points at those structures, with a free spin and the program's search for lower electronic states, in r²SCAN, r²SCAN+rVV10 and PBEsol at 570 eV, and in HSE06 and DD-PBE0 at 510 eV. (The cutoffs are smooth, and the program's warnings quote their upper ends, 10% higher.) Another method may prefer another site, spin or path than r²SCAN's. DD-PBE0 is PBE0 with 1/ε∞ of exact exchange, here 0.25. A full shell with a wide gap was tested for a magnetic state only in r²SCAN. There is no spin–orbit coupling, and no thermal or zero-point term. A cell's highest filled and lowest empty Kohn–Sham levels are given where they lie at the guest, shifted for its images, which can put them outside the gap.", "cells": "The film is modelled by 5 periodic cells, with no surface, which were chosen from 12 for a low energy and a wide gap. Each was built from chosen groups, with no dangling bond, by Wooten, Winer and Weaire's bond switching on our own rough springs, at a chosen 2.6 g/cm³, so its chemistry is assumed, and a deposited film has more defects. The learned potential PET-MAD-S 1.6 then relaxed each, with or without a brief anneal, and kept whichever of 50 or more local disturbances lowered it, and r²SCAN+rVV10 relaxed it to zero stress. This record uses 2 of them.", "check_against_measurements": "We found no measured energy of solution or charge level to check these against. Ten ions' bonds in silica, two silicate glasses and As₂Se₃ were a mean of 3.7% from those in X-ray absorption, and mostly too long, which missed our mark of 3%. The measured ions have compensating charges nearby, which these lack, and six are in a glass of another composition.", "known_errors": "Cells scatter by a median 0.14 eV, and in 10 trials another seed's first search moved the stablest energy by a mean of 0.15 eV (each about 6% of a typical one), and at worst by 0.65 eV. In cells four times as large, 9 energies at charge +1 moved by a mean of 0.02 eV (about 1%), 16 at +2 by 0.10 eV (2%), and 10 at higher charges by 0.25 eV (5%), and at worst by 0.53 eV. About a tenth of charged sites have a potential that is centred away from the guest, and can be further off. VASP's r²SCAN, at the same structures, differed from 21 energies of solution by a mean of 0.04 eV (1.5%). A search twice as hard found a site over 0.1 eV lower for 16 of 81 charges, and ended that much higher for 3. Real films have rarer and deeper sites, and other defects, than a few small cells do, and their density may differ.", "film_alone": {"atoms_in_a_cell": {"Si": 52, "N": 56, "H": 16}, "density_g_per_cm3": 2.63, "r²SCAN_permittivity_at_Γ_as_a_median_of_three_cells": {"static": 7.06, "optical": 4.07}, "gap_at_Γ_eV": {"r²SCAN": 2.62, "r²SCAN+rVV10": 2.59, "PBEsol": 2.21, "HSE06": 3.29, "DD-PBE0": 4.03}, "flaws_summed_over_these_cells": {"Si with 3 bonds": 2}}, "definitions": "An energy of solution is that of moving one atom from its own crystal (bcc V, relaxed in each semilocal method on a dense mesh), or from the vacuum, to the lowest site found in a cell. Any electrons go to or from the middle of that method's gap. A real contact sets another Fermi level, and each eV higher adds the charge × 1 eV, so a negative energy needn't mean that the metal dissolves. A charge is the whole cell's, and needn't be the guest's oxidation state. Its images are corrected by Kumagai and Oba's scheme. Charges from 0 to +4 were tried. A learned potential relaxed over 100 starts in a cell, in its voids and its bonds, and at each charge r²SCAN relaxed the lowest few and some others. In cell 2 r²SCAN also started from low sites found there for Fe. The guest replaces no atom, so a slow reaction with the film could end lower. A charge has values only if r²SCAN leaves no loose electron, hole or spin in the film in at least half of the cells, though the film's own bonds may take up or give a pair of electrons. A level under 0 or over the gap lies in a band. Two of the film's atoms count as bonded up to 0.33 Å over their covalent radii's sum, unless both are Si, Ge, B or P and they share two or more N, O or C neighbours. A bond is listed as broken or made only if their distance also changes by over 0.5 Å, and a metal's contacts with metals, Si or Ge aren't listed.", "stablest_charge_at_mid-gap": {"r²SCAN": "0", "r²SCAN+rVV10": "0", "PBEsol": "0", "HSE06": "0", "DD-PBE0": "0"}, "its_mean_energy_of_solution_eV": {"from_its_crystal": {"r²SCAN": 0.59, "r²SCAN+rVV10": 0.5, "PBEsol": 1.14}, "from_the_free_atom": {"r²SCAN": -4.06, "r²SCAN+rVV10": -4.41, "PBEsol": -4.83, "HSE06": -3.36, "DD-PBE0": -3.38}}, "references'_moments_μB": {"the_free_atom": 5.0}, "mean_charge_levels_over_the_valence_edge_eV": {"r²SCAN": {"+4/+2": -0.83, "+2/0": 0.58}, "r²SCAN+rVV10": {"+4/+2": -0.83, "+2/0": 0.57}, "PBEsol": {"+4/+3": -1.01, "+3/+2": -0.74}, "HSE06": {"+4/+2": -0.54, "+2/0": 1.2}, "DD-PBE0": {"+4/+2": -0.17, "+2/0": 1.57}}, "methods_agree_on": {"the_stablest_charge": true, "the_sign_from_its_crystal": true, "the_sign_from_the_free_atom": true}, "by_charge": {"0": {"mean_from_its_crystal_eV": {"r²SCAN": 0.59, "r²SCAN+rVV10": 0.5, "PBEsol": 1.14}, "mean_from_the_free_atom_eV": {"r²SCAN": -4.06, "r²SCAN+rVV10": -4.41, "PBEsol": -4.83, "HSE06": -3.36, "DD-PBE0": -3.38}, "r²SCAN_lowest_sites": {"cell 1": {"from_its_crystal_eV": 0.58, "film's_bonds_changed": {"broken": {"Si–H": 1, "Si–N": 1, "N–H": 1}, "made": {"Si–N": 1, "Si–H": 2}}, "neighbours_Å": "H 1.73, N 2.04, N 2.20, N 2.47, N 2.55", "cell's_moment_μB": 3.0, "guest's_Hirshfeld_moment_μB": 2.64, "highest_filled_level": {"over_the_film's_valence_edge_eV": 0.44, "share_on_the_guest": 0.73}, "atoms_within_3.6_Å_of_the_guest_xyz": "H 1.61 0.15 0.62; N -1.52 0.78 1.12; N 0.34 -1.93 1.01; N 1.70 -1.21 -1.32; Si 2.38 0.36 -0.79; N 1.45 1.92 -0.85; H -0.35 -1.76 -2.16; Si 1.67 -2.38 -0.08; H -1.65 -2.36 -1.08; Si -1.22 -2.68 1.37; Si 1.67 -1.67 2.25; Si -1.74 2.48 1.27; Si -2.67 -0.19 1.93; N -2.67 -1.76 1.16; Si 0.62 3.34 -0.32; H -0.18 1.31 3.21; N 1.85 -0.16 3.01; N -0.22 3.33 1.21"}, "cell 2": {"from_its_crystal_eV": 0.6, "film's_bonds_changed": {"broken": {"Si–Si": 1, "Si–N": 1, "Si–H": 2}, "made": {"Si–H": 2}}, "neighbours_Å": "H 1.93, N 1.94, Si 2.31, Si 2.35, Si 2.44, Si 2.47", "cell's_moment_μB": 1.0, "guest's_Hirshfeld_moment_μB": 0.72, "highest_filled_level": {"over_the_film's_valence_edge_eV": 0.67, "share_on_the_guest": 0.46}, "lowest_empty_level": {"over_the_film's_valence_edge_eV": 1.8, "share_on_the_guest": 0.28}}}}, "+1": {"mean_from_its_crystal_eV": {"r²SCAN+rVV10": 1.6, "PBEsol": 1.74}, "mean_from_the_free_atom_eV": {"r²SCAN": -2.97, "r²SCAN+rVV10": -3.31, "PBEsol": -4.24, "HSE06": -2.57, "DD-PBE0": -2.59}, "r²SCAN_lowest_sites": {"cell 1": {"from_its_crystal_eV": 1.67, "charge_correction_in_that_eV": 0.25, "film's_bonds_changed": "none", "neighbours_Å": "N 2.23, N 2.25, N 2.27, N 2.31, Si 2.59, Si 3.05", "cell's_moment_μB": 4.0, "guest's_Hirshfeld_moment_μB": 3.11, "highest_filled_level": {"over_the_film's_valence_edge_eV": 0.46, "share_on_the_guest": 0.82}, "atoms_within_3.6_Å_of_the_guest_xyz": "N -0.32 -2.06 -0.80; N -0.38 1.39 -1.72; N 1.39 -1.44 1.07; N 1.12 1.50 1.35; Si 1.50 -2.01 -0.64; H -0.63 -2.67 -0.04; Si 1.81 0.03 2.07; H -1.31 1.26 -2.12; H -1.83 -0.48 -2.29; H -2.78 -0.65 0.98; Si 2.49 -0.26 -1.74; Si 2.40 1.94 0.24; Si -0.17 2.96 -0.92; Si -1.74 -1.86 -1.81; Si 0.91 0.93 -2.94; N 3.16 0.50 -0.30; H -2.83 1.58 0.12; N -0.81 3.09 0.68; H 0.92 -0.08 3.22; H -1.06 0.06 3.20; N 1.55 2.93 -0.87; Si 0.32 2.97 2.00"}, "cell 2": {"charge_correction_in_that_eV": 0.24, "film's_bonds_changed": {"broken": {"Si–N": 1, "Si–H": 1}, "made": {"N–H": 1}}, "neighbours_Å": "H 1.77, H 1.86, N 2.12, Si 2.27, Si 2.31, Si 2.44, Si 2.55", "cell's_moment_μB": 0, "highest_filled_level": {"over_the_film's_valence_edge_eV": -0.07, "share_on_the_guest": 0.45}, "lowest_empty_level": {"over_the_film's_valence_edge_eV": 1.59, "share_on_the_guest": 0.31}, "atoms_within_3.6_Å_of_the_guest_xyz": "H -1.20 0.22 -1.28; H -0.87 1.62 0.29; N 1.41 1.14 -1.09; Si -0.64 -1.35 1.71; Si -0.37 1.38 1.78; Si 1.56 -1.55 0.71; Si -1.98 -1.03 -0.67; Si 2.03 1.21 0.62; H 0.93 2.04 -1.20; Si 0.32 -2.19 -1.28; Si 1.32 0.36 -2.73; N 1.15 2.22 1.77; N 0.76 -1.30 -2.74; N 0.51 -2.63 1.64; N -1.47 -2.54 -1.34"}}}, "+2": {"mean_from_its_crystal_eV": {"r²SCAN": 2.04, "r²SCAN+rVV10": 1.94, "PBEsol": 2.63}, "mean_from_the_free_atom_eV": {"r²SCAN": -2.6, "r²SCAN+rVV10": -2.97, "PBEsol": -3.34, "HSE06": -2.48, "DD-PBE0": -2.49}, "r²SCAN_lowest_sites": {"cell 1": {"from_its_crystal_eV": 1.92, "charge_correction_in_that_eV": 0.97, "film's_bonds_changed": "none", "neighbours_Å": "H 1.95, H 2.09, N 2.24, N 2.26, N 2.28, N 2.34", "cell's_moment_μB": 3.0, "guest's_Hirshfeld_moment_μB": 2.6, "lowest_empty_level": {"over_the_film's_valence_edge_eV": 1.11, "share_on_the_guest": 0.67}, "atoms_within_3.6_Å_of_the_guest_xyz": "H 0.85 -1.37 -1.09; H 0.90 0.77 -1.72; N 0.72 2.08 0.38; N -0.63 -0.47 2.11; N 1.83 -0.24 1.33; N -2.29 0.02 -0.48; Si 0.86 -1.33 2.33; Si 1.38 2.18 -1.28; Si 1.86 1.51 1.63; H 2.70 -0.64 0.96; Si -0.94 2.76 0.63; Si -2.35 1.74 -0.84; Si 0.70 -2.86 -1.36; Si -0.57 1.11 3.05; N 0.87 -2.83 1.47; N -1.54 2.24 2.21; Si -2.92 -0.96 -1.77; N -1.58 2.25 -2.26; N -0.80 -3.40 -0.74; Si -2.00 -1.55 2.53"}, "cell 2": {"from_its_crystal_eV": 2.17, "charge_correction_in_that_eV": 0.94, "film's_bonds_changed": "none", "neighbours_Å": "H 1.84, H 1.85, N 2.10, N 2.19, N 2.24", "cell's_moment_μB": 3.0, "guest's_Hirshfeld_moment_μB": 2.59, "lowest_empty_level": {"over_the_film's_valence_edge_eV": 0.66, "share_on_the_guest": 0.69}}}}, "+3": {"mean_from_its_crystal_eV": {"r²SCAN": 4.21, "r²SCAN+rVV10": 4.09, "PBEsol": 4.48}, "mean_from_the_free_atom_eV": {"r²SCAN": -0.43, "r²SCAN+rVV10": -0.82, "PBEsol": -1.5, "HSE06": -0.15, "DD-PBE0": -0.14}, "r²SCAN_lowest_sites": {"cell 1": {"from_its_crystal_eV": 4.03, "charge_correction_in_that_eV": 1.98, "film's_bonds_changed": "none", "neighbours_Å": "H 1.94, H 2.07, N 2.23, N 2.26, N 2.27, N 2.35", "cell's_moment_μB": 2.0, "guest's_Hirshfeld_moment_μB": 2.59, "highest_filled_level": {"over_the_film's_valence_edge_eV": -1.47, "share_on_the_guest": 0.62}, "atoms_within_3.6_Å_of_the_guest_xyz": "H 0.83 -1.36 -1.10; H 0.89 0.77 -1.70; N 0.71 2.08 0.40; N -0.64 -0.47 2.12; N 1.82 -0.24 1.32; N -2.30 0.02 -0.47; Si 0.85 -1.34 2.32; Si 1.37 2.18 -1.26; Si 1.85 1.51 1.65; H 2.69 -0.64 0.96; Si -0.95 2.76 0.66; Si -2.37 1.75 -0.79; Si 0.70 -2.86 -1.36; Si -0.58 1.09 3.06; N 0.86 -2.84 1.47; N -1.55 2.25 2.24; N -1.59 2.24 -2.23; N -0.80 -3.40 -0.74; Si -2.97 -0.92 -1.75; Si -2.01 -1.55 2.53"}, "cell 2": {"from_its_crystal_eV": 4.4, "charge_correction_in_that_eV": 2.02, "film's_bonds_changed": "none", "neighbours_Å": "H 1.79, H 1.88, N 2.01, N 2.08, N 2.40", "cell's_moment_μB": 2.0, "guest's_Hirshfeld_moment_μB": 2.05, "lowest_empty_level": {"over_the_film's_valence_edge_eV": -0.72, "share_on_the_guest": 0.49}}}}, "+4": {"mean_from_its_crystal_eV": {"r²SCAN": 6.32, "r²SCAN+rVV10": 6.19, "PBEsol": 6.59}, "mean_from_the_free_atom_eV": {"r²SCAN": 1.67, "r²SCAN+rVV10": 1.28, "PBEsol": 0.62, "HSE06": 1.88, "DD-PBE0": 1.88}, "r²SCAN_lowest_sites": {"cell 1": {"from_its_crystal_eV": 5.73, "charge_correction_in_that_eV": 3.16, "film's_bonds_changed": {"broken": {"Si–Si": 1}}, "neighbours_Å": "H 1.92, H 2.10, N 2.22, N 2.23, N 2.28, N 2.32", "cell's_moment_μB": 3.0, "guest's_Hirshfeld_moment_μB": 2.57, "atoms_within_3.6_Å_of_the_guest_xyz": "H 0.83 -1.34 -1.11; H 0.90 0.74 -1.74; N 0.78 2.05 0.36; N -0.62 -0.51 2.09; N 1.85 -0.28 1.30; N -2.26 -0.01 -0.50; Si 0.88 -1.37 2.31; Si 1.41 2.13 -1.31; Si 1.90 1.47 1.62; Si -0.89 2.70 0.60; H 2.69 -0.70 0.90; Si -2.32 1.71 -0.85; Si 0.72 -2.84 -1.38; Si -0.55 1.08 3.04; N 0.89 -2.87 1.46; N -1.53 2.22 2.18; N -1.56 2.22 -2.27; Si -2.89 -0.98 -1.81; N -0.77 -3.40 -0.75; Si -1.97 -1.61 2.51"}, "cell 2": {"from_its_crystal_eV": 6.91, "charge_correction_in_that_eV": 3.31, "film's_bonds_changed": "none", "neighbours_Å": "H 1.79, H 1.87, N 2.00, N 2.08, N 2.40", "cell's_moment_μB": 1.0, "guest's_Hirshfeld_moment_μB": 2.05}}}}, "doubts": ["Some of these results are doubtful; see the notes after them."], "notes_on_the_results": {"doubts": ["No lower charge than the stablest was tried.", "At charge 0, the cells' sites rank quite differently in PBEsol than in r²SCAN, so the mean there is probably too high, and its levels unsure.", "At charge +1 in cell 2, the film ends 0.54 eV lower in r²SCAN once the guest is taken out again, and that gain isn't counted.", "At charge +1, the cells' sites rank quite differently in PBEsol than in r²SCAN, so the mean there is probably too high, and its levels unsure.", "At charge +3 in cell 1, in r²SCAN, r²SCAN+rVV10, PBEsol, HSE06 and DD-PBE0, a hole lies in the film, or in a new bond between its anions.", "At charge +4 in cell 1, the state in r²SCAN, r²SCAN+rVV10, PBEsol, HSE06 and DD-PBE0 has a moment of about 3 μB, but the structure was found with 1.", "At charge +4 in cell 2, in r²SCAN, r²SCAN+rVV10, PBEsol, HSE06 and DD-PBE0, a hole lies in the film, or in a new bond between its anions.", "At charge +4, the cells' sites rank quite differently in PBEsol than in r²SCAN, so the mean there is probably too high, and its levels unsure."]}, "run_times": ["the guest's starting places, by geometry alone, 2 runs: 13 to 20 s each on 4 vCPUs (AMD EPYC 9755).", "relaxations with a learned potential, and not DFT, 20 runs (125 atoms): 5 to 23 s each on one shared H100.", "relaxations at each charge, in r²SCAN at the searches' cutoff, in our DFT code, 2 runs (125 atoms): 250 to 296 s each on one H100.", "relaxations at each charge, in r²SCAN at the searches' cutoff, in our DFT code, 6 runs (125 atoms): 236 to 1,526 s each on 4 vCPUs (AMD EPYC 9755).", "single points in r²SCAN, then r²SCAN+rVV10, then PBEsol, with the search for lower states, in our DFT code, 12 runs (124 to 125 atoms): 68 to 322 s each on 8 vCPUs (AMD EPYC, AMD EPYC 9755, Intel Xeon).", "single points in HSE06, then DD-PBE0, with the search for lower states, in our DFT code, 2 runs (124 atoms): 13 to 14 s each on one H200.", "relaxations of the film with the guest taken out, in r²SCAN at the searches' cutoff, in our DFT code, 3 runs (124 atoms): 157 to 451 s each on 4 vCPUs (AMD EPYC 9755).", "single points in r²SCAN, with the search for lower states, in our DFT code, 3 runs (124 atoms): 39 to 299 s each on 8 vCPUs (AMD EPYC 9755).", "single points in HSE06, then DD-PBE0, with the search for lower states, in our DFT code, 10 runs (125 atoms): 24 to 40 s each on one H100.", "the free atom in r²SCAN, in our DFT code (1 atoms): 92 s on 8 vCPUs (AMD EPYC).", "the free atom in r²SCAN+rVV10, in our DFT code (1 atoms): 97 s on 8 vCPUs (AMD EPYC).", "the free atom in PBEsol, in our DFT code (1 atoms): 85 s on 8 vCPUs (AMD EPYC).", "the free atom in HSE06, in our DFT code (1 atoms): 114 s on 8 vCPUs (AMD EPYC).", "the free atom in DD-PBE0, in our DFT code (1 atoms): 181 s on 8 vCPUs (AMD EPYC 9755).", "the guest's own crystal, relaxed in r²SCAN, in our DFT code (1 atoms): 15 s on 8 vCPUs (AMD EPYC).", "the guest's own crystal, relaxed in r²SCAN+rVV10, in our DFT code (1 atoms): 14 s on 8 vCPUs (AMD EPYC).", "the guest's own crystal, relaxed in PBEsol, in our DFT code (1 atoms): 9 s on 8 vCPUs (AMD EPYC)."]}